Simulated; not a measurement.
{"formula": "EuIr4In2Ge4", "space_group": "I-42m", "property": "Mössbauer parameters", "of": {"nucleus": "193Ir"}, "method": {"name": "r²SCAN", "program": "dft", "known_error": "These runs use the DFT code's usual PAW data, as the ground state did."}, "notes": ["The hyperfine field rests on the calculated magnetic order, leaves out its orbital and dipolar parts, which can be as large, and isn't given as a value. It has hardly been tested at this nucleus, and may be several times off.", "Spin–orbit coupling is left out, which can move the gradients at and beside Eu, Ir and In. In our tests it moved some heavy elements' by next to nothing, and Bi's in Bi₂Se₃ by over half.", "The gradients are those of the magnetic state, whose order, uneven filling of the orbitals or slight distortion can give a site a gradient or an asymmetry that the structure's symmetry forbids.", "The remaining notes are on the crystal's structure and ground state.", "r²SCAN puts Eu's filled 4f levels too high, which narrows the gap of a compound of divalent Eu or closes it, and its volume can be 5% too small.", "In an intermetallic compound, boride, carbide or silicide of a transition metal, the gap in r²SCAN can be too wide as well as too narrow.", "r²SCAN can choose the wrong magnetic order, or give one to a crystal that really has none."], "values": {"sites": {"Ir": {"isomer_shift_mm_per_s": -0.36, "quadrupole_splitting_mm_per_s": -2.44, "Vzz_1e21_V_per_m2": -15.7, "asymmetry": 0.18, "Vzz_axis": "at 16° to its shortest bond (to Ge)", "contact_hyperfine_field_T": null}}}, "structure": {"cell": {"a": 6.941, "c": 8.714}, "sites": [["Eu", "2a", 0, 0, 0], ["Ir", "8i", 0.1592, 0.1592, 0.3978], ["In", "4c", 0, 0.5, 0], ["Ge", "8i", 0.1817, 0.1817, 0.694]], "relaxed_in": "r²SCAN", "starting_structure": "a calculated one from the Materials Project"}, "ground_state": {"method": "r²SCAN", "program": "dft", "energy_above_hull_meV_per_atom": 0, "magnetic_order": "antiferromagnetic"}, "notes_on_the_results": {"notes": ["The parameters are for atoms at rest. Velocities are for the γ ray of 73 keV. The splitting has the sign of eQVzz, for the ground level's tabulated quadrupole moment Q of +751 mb (Stone, IAEA, INDC(NDS)-0833, 2021).", "At Ir the calculation gives a contact hyperfine field of size 4.7 T.", "By Löwdin's projections in the DFT code, Ir's d orbitals hold 8.10 electrons, and dxy + dx²−y² − (dxz + dyz)/2 − dz² is +0.01, with z along the axis of Vzz. These counts move charge from anions to cations, so they compare only between sites with like neighbours, and to about 0.03 electron. A positive imbalance makes Vzz more positive, but uneven p orbitals, which aren't counted, often outweigh it.", "The isomer shift is against Ir metal, from the density at the nucleus by a straight line that is fitted to the measured shifts of 7 sites. So few sites make the known error itself unsure, and five of them are complex ions, which we calculated in salts of our own choice."]}, "run_times": {"this_property": ["r²SCAN single point with electric field gradients (22 atoms, 490 k-points, spin-polarised): 95 s on 16 vCPUs (Intel Xeon).", "r²SCAN single point with electric field gradients on a coarser k-mesh as a check (22 atoms, 200 k-points, spin-polarised): 6.4 min on 4 vCPUs (Intel Xeon).", "r²SCAN single point (22 atoms, 216 k-points, spin-polarised): 67 s on 16 vCPUs (AMD EPYC).", "Together these used 69 vCPU-minutes."]}}